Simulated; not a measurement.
{"formula": "Ti2GeO6", "space_group": "P4_2/mnm", "property": "quasiparticle band gap", "method": {"name": "G₀W₀ from r²SCAN with the DFT code's correction for the incomplete basis, without phonons or spin–orbit coupling, but for the values that name the coupling", "program": "The DFT code, with the basis correction from", "known_error": "In our tests on 28 compounds of Ti, V or Cr, G₀W₀ from r²SCAN with the basis correction and the self-energy's diagonal alone missed 9 measured band gaps by 0.3 eV on average (by 6% in the median) and by 0.9 at worst, and was too wide in 7 and too narrow in 2. It lay from 0.27 eV below to 2.61 eV above the 19 measured optical gaps, which excitons can lower, and differed from them by 32% in the median. Spin–orbit coupling was included in 24 of those tests."}, "notes": ["For the gap with spin–orbit coupling, each band edge is moved as the coupling moves it in r²SCAN.", "Excitons absorb light below this gap: by some tens of meV in a covalent semiconductor, by up to several tenths of an eV in an oxide, and by 1 to 4 eV where molecular ions or separate groups, such as NO₂⁻ or VO₄³⁻, hold them."], "values": {"band_gap_eV": 2.96, "gap_type": "direct", "valence_top_at": "Γ", "conduction_bottom_at": "Γ", "least_direct_gap_eV": 2.96, "numerical_error_eV": 0.25, "quasiparticle_weight_at_valence_top": 0.73, "quasiparticle_weight_at_conduction_bottom": 0.75, "gap_between_the_same_states_in_r²SCAN_eV": 1.77, "gap_between_the_same_states_with_bare_exchange_eV": 14.2, "band_gap_with_spin_orbit_eV": 2.96, "least_direct_gap_with_spin_orbit_eV": 2.96}, "structure": {"cell": {"a": 4.534, "c": 8.807}, "sites": [["Ti", "4e", 0, 0, 0.3344], ["Ge", "2a", 0, 0, 0], ["O", "4f", 0.2996, 0.2996, 0], ["O", "8j", 0.3077, 0.3077, 0.3385]], "relaxed_in": "r²SCAN", "starting_structure": "a calculated one from the Alexandria database"}, "ground_state": {"method": "r²SCAN", "program": "dft", "energy_above_hull_meV_per_atom": 34, "band_gap_eV": 1.77, "magnetic_order": "none"}, "notes_on_the_results": {"notes": ["On 32 k-points, with the screening and the empty bands cut off at 100 eV, G₀W₀'s gap is an unconverged 2.88 eV between the final edge states. Extrapolating the mesh, from 18 and 32 points, changes that by +0.01 eV. The DFT code's own correction for the incomplete basis, taken from two further runs on that finer mesh, one without it and one with it and with the program's own choice of bands and screening cutoff, changes it by +0.07 eV. The numerical error is about ±0.25 eV, mostly from the basis. The basis's share of that error isn't measured for this crystal, but is taken as 40% of the correction, and at least 0.25 eV.", "The compact d levels of Ti converge very slowly with the basis in GW, so where they form a band edge, the gap rests on the DFT code's correction for that basis, and may be off by a few tenths of an eV. Its accuracy isn't established for Ti, where the error may be larger.", "Spin–orbit coupling changes r²SCAN's gap by under 0.02 eV.", "As is usual, this G₀W₀ takes only the self-energy's diagonal, and linearises the quasiparticle equation. The weights Z are from the runs without the basis correction.", "The DFT code gives the quasiparticle levels and their correction for the basis, and our own scripts extrapolate them in k-points and interpolate them onto a denser mesh of k-points."]}, "run_times": {"this_property": ["G₀W₀@r²SCAN quasiparticle energies with their ground state, 2 runs (18 atoms, 485 bands, 100 eV screening cutoff): 28 s (18 k-points) and 46 s (32 k-points) on 4 vCPUs.", "r²SCAN single point with band energies (18 atoms, 75 k-points, bands at 8 k-points): 7 s on 4 vCPUs (Intel Xeon).", "G₀W₀@r²SCAN quasiparticle energies without the basis correction, with their ground state (18 atoms, 32 k-points, 485 bands, 100 eV screening cutoff): 1.7 min on 4 vCPUs (Intel Xeon).", "G₀W₀@r²SCAN quasiparticle energies with the basis correction, with their ground state (18 atoms, 32 k-points, 335 bands, 101 eV screening cutoff): 88 s on 4 vCPUs (Intel Xeon).", "r²SCAN+SOC single point with band energies (18 atoms, 75 k-points, with a search for the band edges over many further k-points): 5 s on 16 vCPUs (AMD EPYC).", "Together these used 19 vCPU-minutes."]}}